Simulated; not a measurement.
{"formula": "MgP2O6", "space_group": "C2/c", "property": "surface energy and band edges", "of": {"face": "(1 1 0)", "termination": "O, with P at 1.39 Å beneath it as cut"}, "method": {"name": "r²SCAN on a slab, with HSE06 for the band edges that are marked so", "program": "dft", "known_error": "In our tests on ten faces, ionisation energies were on average 0.4 eV off in HSE06 and 0.8 in r²SCAN, and up to 1.1 and 1.7 too low (MgO), and seven faces' affinities 0.3 and 0.4 eV off on average, and up to 0.9 and 1.2; the surface energy is untested."}, "notes": ["The band edges are the crystal's own, and leave out the face's states in the gap.", "The cut isn't flat, but goes round some atoms.", "The cut breaks 6.3 Mg–O (2.01 Å) bonds per nm², for the two new faces together.", "The slab is bare and stoichiometric. A learned potential (PET-OMat) chose its cut and starting positions, from which r²SCAN relaxed it, with its middle held. A reconstruction may have been missed.", "The remaining notes are on the crystal's structure and ground state.", "A crystal with this formula and space group has been made, but this one began from another, predicted structure, and needn't have the same arrangement of atoms.", "The gap in r²SCAN is typically 20 to 30% too narrow, by our tests."], "caution": "Some of these results are doubtful; see the notes after them.", "structure": {"cell": {"a": 9.676, "b": 8.828, "c": 4.993, "beta": 107.94}, "sites": [["Mg", "4e", 0, 0.11, 0.25], ["P", "8f", 0.2122, 0.4101, 0.2403], ["O", "8f", 0.1256, 0.0713, 0.6591], ["O", "8f", 0.1483, 0.2564, 0.1985], ["O", "8f", 0.1464, 0.4978, 0.4548]], "relaxed_in": "r²SCAN", "starting_structure": "a calculated one from the Alexandria database", "slab": {"atoms": 54, "thickness_A": 19.1, "surface_cell": {"a": 4.99, "b": 6.55, "gamma": 76.8}}}, "values": {"surface_energy_J_per_m2": 0.72, "ionisation_energy_eV": 10.6, "electron_affinity_eV": 3.9, "ionisation_energy_hse06_eV": 11.51, "electron_affinity_hse06_eV": 3.62, "gap_at_face_eV": 5.46, "filled_surface_states_above_valence_top_eV": 1.24, "tensile_surface_stress_averaged_over_directions_N_per_m": 0.9, "outer_atoms_move_out_from_slab_middle_A": {"O": 0.01}}, "ground_state": {"method": "r²SCAN", "program": "dft", "energy_above_hull_meV_per_atom": 0, "magnetic_order": "none"}, "notes_on_the_results": {"notes": ["The gap is wider than any in our tests, so the band edges may be off by more than in those.", "Another cut of this face gives 0.63 J/m²."]}, "run_times": {"this_property": ["The learned potential PET-OMat, first guess at the structure, which DFT may not use (18 atoms): 8 s on 4 vCPUs (AMD EPYC).", "The learned potential PET-OMat, screening and relaxations of candidate slabs, 3 runs (at most 128 atoms): from 2.4 min (1 face) to 10 min (13 faces) on 16 vCPUs (AMD EPYC), summing to 15 min.", "r²SCAN relaxation in a fixed cell, 8 runs (cell with vacuum): from 11 s (36 atoms, 12 k-points, 6 steps) to 64 s (54 atoms, 12 k-points, 7 steps) on 16 vCPUs, summing to 3.9 min.", "r²SCAN single point, 9 runs (cell with vacuum): from 9 s (54 atoms, 6 k-points) to 28 s (54 atoms, 20 k-points) on 16 vCPUs, summing to 2.6 min.", "r²SCAN single point, 6 runs: from 9 s (18 atoms, 80 k-points) to 27 s (54 atoms, 6 k-points, cell with vacuum) on 4 vCPUs (AMD EPYC), summing to 92 s.", "r²SCAN single point with band energies, 4 runs (cell with vacuum): from 39 s (54 atoms, 20 k-points, bands at 29 k-points) to 64 s (90 atoms, 15 k-points, bands at 22 k-points) on 16 vCPUs (AMD EPYC), summing to 3.5 min.", "r²SCAN single point with band energies, 2 runs (18 atoms, bands at 1 k-point): 6 s (30 k-points) and 8 s (45 k-points) on 4 vCPUs (AMD EPYC).", "HSE06 single point with band energies (18 atoms, 30 k-points, bands at 2 k-points): 8 s on 16 vCPUs (AMD EPYC).", "HSE06 single point, 4 runs (6 k-points, cell with vacuum): from 21 s (36 atoms) to 55 s (54 atoms) on 16 vCPUs (AMD EPYC), summing to 2.5 min.", "Together these used 7.5 vCPU-hours.", "These runs were for 4 cuts of its faces together."]}}